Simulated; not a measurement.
{"material": "amorphous In₆₈Ga₂₀Zn₁₂ oxide", "family": "amorphous oxide semiconductors", "design": {"base": "In", "second": "Zn", "second_percent": 12, "third": "Ga", "third_percent": 20, "fourth": null, "fourth_percent": 0}, "nominal_atomic_percent": {"Ga": 8.2, "In": 27.87, "O": 59.02, "Zn": 4.92}, "method": "One cell of this glass, which learned potentials quenched from the melt and DFT then relaxed. One cell's values scatter about the glass's. Springs kept the hot anions from pairing. So fast a quench leaves more disorder than a real glass has, and the composition may really crystallise or unmix. VASP then calculated the cells in r²SCAN+rVV10 at one k-point, without spin. A cell counts as relaxed if no force is over 0.15 eV/Å. A learned potential proposes how the ions follow a strain or a field, and directions in which it slides are pinned. That can leave one cell's modulus a fifth too high. The moduli are Voigt's averages, an upper bound. Neighbours are counted within 1.32 times the cation's usual distance to its three nearest anions, and their means are over the cations. The mean bond length averages each kind of bond's median. The formation energy is from the elements' crystals and molecules, whose runs had their own cutoff and k-meshes, with no correction. The electrons' responses are plain r²SCAN's. ε∞ is from our DFT code, by perturbation theory on a 3×3×3 mesh, with the cells as VASP had relaxed them. The ions' part of κ is VASP's, with Born charges from a finite field at one k-point. The spectrum is VASP's, of independent electrons on a 3×3×3 mesh, with the empty bands raised by HSE06's shift. Tauc's line is fitted where α is 30,000 to 200,000 per cm, and no gap is given where it ends well below the cells' lowest transitions. The index is at 633 nm, from our DFT code's ε∞, with that spectrum's dispersion.", "check_against_measurements": {"summary": "Against measurements on dense films and bulk glasses of oxides and oxynitrides, this method's mean error, and its root-mean-square error in a change, were: density 1% low and 5% (45 cases); Young's modulus 18% low and 21% (29 cases); index 1% high and 3% (34 cases); dielectric constant κ 3% low and 37% (76 cases); Tauc gap 13% low and 23% (31 cases, and 1 with no value). Over amorphous materials of all sorts, they were 1% high and 2% for 50 bond lengths, and 1% high and 13% for 53 coordination numbers. No formation energy or thermal conductivity was compared. Those cases had ε∞ from VASP's finite field at one k-point, so the index and κ with our DFT code's ε∞ haven't been compared with measurements.", "properties": {"density": {"bar": "met", "least_change_taken_as_resolved": "12%"}, "Young's modulus": {"bar": "missed, with an error in a change of 21% (23% among films), against a bar of 11% and 64% for predicting no change", "least_change_taken_as_resolved": "26%"}, "refractive index": {"bar": "missed, with an error in a change of 4.1% among films, against a bar of 3.5% and 19% for predicting no change", "least_change_taken_as_resolved": "7%"}, "dielectric constant κ": {"bar": "missed, with an error in a change of 37% (45% among films), against a bar of 15% and 90% for predicting no change", "least_change_taken_as_resolved": "57%"}, "mean bond length": {"bar": "missed, with an error in a change of 2.7% among films, against a bar of 2% and 22% for predicting no change", "least_change_taken_as_resolved": "4%"}, "mean coordination number": {"bar": "missed, with an error in a change of 13% (15% among films), against a bar of 10% and 69% for predicting no change", "least_change_taken_as_resolved": "17%"}}}, "atoms_in_the_cell": {"Ga": 8, "In": 28, "O": 59, "Zn": 5}, "density_g_per_cm3": 6.572, "youngs_modulus_gpa": 112.01, "mean_coordination": 5.293, "mean_bond_length_angstrom": 2.096, "formation_energy_ev_per_atom": -1.816, "static_dielectric_constant": 15.73, "refractive_index": 2.158, "bulk_modulus_gpa": 114.242, "shear_modulus_gpa": 41.901, "electronic_dielectric_constant": 4.385, "hse06_gap_between_levels_at_gamma_ev": 2.093, "failures": [], "structure_from_the_learned_potential": {"cubic_cell_side_angstrom": 10.86, "positions_angstrom": {"Ga": [[6.58, 10.223, 10.089], [9.158, 8.67, 8.455], [8.217, 4.534, 5.215], [4.954, 8.275, 6.416], [9.283, 3.94, 10.231], [2.784, 8.759, 4.26], [5.97, 2.776, 3.882], [1.249, 8.959, 8.583]], "In": [[6.859, 2.751, 9.001], [0.379, 6.692, 4.098], [8.739, 2.521, 2.42], [10.099, 5.879, 7.438], [6.086, 4.782, 0.969], [8.632, 1.132, 5.287], [5.077, 1.361, 1.167], [6.564, 5.711, 7.509], [9.622, 0.896, 8.531], [3.194, 6.569, 1.856], [2.947, 1.457, 3.517], [0.211, 10.164, 3.305], [3.94, 0.198, 8.725], [4.66, 7.445, 9.687], [8.277, 8.164, 5.075], [2.899, 9.779, 1.006], [5.718, 10.504, 4.486], [3.824, 3.809, 9.742], [0.996, 4.517, 1.69], [8.271, 10.122, 1.687], [2.463, 6.094, 6.662], [1.281, 0.383, 6.328], [0.634, 1.653, 0.912], [6.029, 7.95, 2.04], [4.112, 3.029, 6.475], [0.51, 3.121, 5.027], [1.23, 2.873, 8.781], [0.1, 7.705, 0.646]], "O": [[7.657, 4.755, 10.109], [5.151, 10.074, 6.663], [4.008, 7.261, 7.642], [3.579, 0.576, 10.814], [5.457, 3.972, 8.011], [10.613, 4.592, 9.103], [8.884, 7.54, 7.056], [5.006, 9.439, 9.478], [9.291, 3.181, 4.501], [10.592, 0.71, 4.86], [3.278, 2.175, 8.267], [7.34, 6.454, 1.332], [8.064, 10.089, 8.87], [0.177, 2.048, 7.148], [3.828, 4.908, 5.67], [7.317, 3.953, 2.467], [4.373, 5.615, 10.768], [4.564, 2.805, 2.652], [5.056, 1.684, 5.161], [5.952, 0.882, 8.906], [1.595, 6.205, 0.438], [10.108, 9.193, 1.676], [6.277, 7.022, 5.854], [6.578, 7.106, 8.967], [4.278, 8.149, 0.903], [0.435, 1.197, 9.783], [1.918, 7.559, 5.309], [2.43, 4.681, 8.35], [1.676, 0.295, 2.05], [7.191, 8.83, 0.37], [2.113, 10.433, 4.57], [4.436, 0.003, 2.763], [0.459, 5.159, 5.815], [4.569, 8.557, 4.548], [1.951, 3.33, 0.023], [6.924, 0.552, 0.694], [7.643, 10.129, 5.629], [9.729, 0.818, 2.04], [5.483, 3.039, 10.76], [10.24, 8.528, 4.394], [1.007, 7.131, 8.059], [8.742, 6.118, 4.429], [10.384, 6.144, 2.136], [1.995, 5.54, 3.208], [10.557, 9.829, 7.972], [9.64, 7.482, 9.817], [5.083, 6.113, 2.715], [8.681, 2.259, 9.801], [8.362, 4.72, 7.044], [1.6, 8.856, 10.381], [8.044, 1.574, 7.201], [1.137, 2.766, 2.949], [7.161, 9.129, 3.279], [7.266, 1.385, 3.647], [10.077, 3.495, 1.004], [2.107, 8.396, 2.548], [2.37, 10.12, 7.697], [2.338, 2.178, 5.456], [6.425, 4.17, 5.027]], "Zn": [[1.37, 5.832, 9.497], [5.189, 5.726, 4.591], [7.85, 6.974, 10.402], [8.57, 5.715, 2.542], [6.835, 10.796, 7.355]]}}, "structure_relaxed_by_dft": {"cubic_cell_side_angstrom": 10.842, "positions_angstrom": {"Ga": [[6.572, 10.22, 10.082], [9.148, 8.656, 8.445], [8.195, 4.511, 5.227], [4.949, 8.255, 6.391], [9.253, 3.944, 10.215], [2.788, 8.741, 4.243], [5.958, 2.779, 3.832], [1.257, 8.935, 8.561]], "In": [[6.857, 2.745, 8.935], [0.379, 6.683, 4.096], [8.714, 2.503, 2.401], [10.085, 5.853, 7.439], [6.074, 4.773, 0.945], [8.63, 1.128, 5.287], [5.064, 1.367, 1.134], [6.585, 5.723, 7.552], [9.599, 0.895, 8.521], [3.194, 6.543, 1.863], [2.963, 1.452, 3.524], [0.224, 10.139, 3.295], [3.925, 0.209, 8.704], [4.634, 7.45, 9.679], [8.265, 8.144, 5.083], [2.925, 9.774, 1.007], [5.728, 10.491, 4.457], [3.827, 3.801, 9.708], [0.981, 4.507, 1.689], [8.26, 10.111, 1.7], [2.455, 6.083, 6.658], [1.275, 0.384, 6.317], [0.657, 1.643, 0.907], [6.017, 7.93, 2.068], [4.11, 3.031, 6.448], [0.512, 3.129, 5.003], [1.218, 2.862, 8.761], [0.13, 7.699, 0.666]], "O": [[7.628, 4.774, 10.044], [5.13, 10.064, 6.625], [3.991, 7.265, 7.636], [3.532, 0.618, 10.783], [5.441, 3.984, 7.988], [10.604, 4.583, 9.098], [8.864, 7.506, 7.058], [4.967, 9.446, 9.509], [9.268, 3.166, 4.484], [10.581, 0.697, 4.849], [3.267, 2.175, 8.239], [7.319, 6.434, 1.335], [8.06, 10.082, 8.869], [0.143, 2.046, 7.137], [3.816, 4.909, 5.656], [7.262, 3.91, 2.458], [4.362, 5.611, 10.739], [4.531, 2.799, 2.615], [4.988, 1.672, 5.09], [5.935, 0.882, 8.892], [1.602, 6.191, 0.45], [10.096, 9.191, 1.653], [6.289, 7.004, 5.861], [6.568, 7.156, 8.97], [4.271, 8.128, 0.927], [0.432, 1.178, 9.769], [1.922, 7.55, 5.308], [2.423, 4.67, 8.324], [1.69, 0.29, 2.053], [7.166, 8.826, 0.399], [2.141, 10.424, 4.569], [4.446, 10.81, 2.711], [0.455, 5.152, 5.804], [4.586, 8.518, 4.5], [1.944, 3.331, 0.017], [6.93, 0.577, 0.706], [7.652, 10.108, 5.644], [9.728, 0.813, 2.047], [5.491, 3.035, 10.718], [10.221, 8.518, 4.396], [1.005, 7.106, 8.047], [8.737, 6.099, 4.439], [10.364, 6.138, 2.137], [1.99, 5.517, 3.212], [10.545, 9.815, 7.937], [9.645, 7.477, 9.818], [5.077, 6.078, 2.714], [8.657, 2.255, 9.793], [8.349, 4.689, 7.062], [1.633, 8.832, 10.361], [8.009, 1.591, 7.191], [1.137, 2.759, 2.943], [7.17, 9.103, 3.298], [7.243, 1.353, 3.647], [10.038, 3.501, 1.014], [2.062, 8.374, 2.538], [2.376, 10.099, 7.67], [2.32, 2.185, 5.463], [6.399, 4.141, 5.03]], "Zn": [[1.384, 5.814, 9.494], [5.191, 5.723, 4.595], [7.853, 6.988, 10.404], [8.549, 5.702, 2.549], [6.813, 10.773, 7.34]]}}, "run_times": ["r²SCAN response to a field in our DFT code, 4 runs (100 atoms): 28 to 33 s each on one H100."]}